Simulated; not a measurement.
{"title": "Hydrogen transfer between ligands, on α-cristobalite SiO₂(101) with 4.9 single silanols per nm²: first HfCp(NMe₂)₃ binds at O–H and loses NMe₂ as HNMe₂; and in this step one grafted NMe₂ takes a hydrogen from another and leaves as HNMe₂", "sort": "hydrogen transfer between ligands", "process": "Steps of this sort occur in a precursor's thermal decomposition, as in chemical vapour deposition. These molecules and this surface are one of many combinations that were calculated for comparison, and need not be a working process.", "equation": "O–Hf(C₅H₅)(NMe₂)₂* → O–Hf(C₅H₅)(NMeCH₂)* + HNMe₂", "notation": "A star marks what is bound to the surface. The atoms before a grafted atom count the surface's hydrogens that its ligands have taken, and it may be bonded to more. Cp is cyclopentadienyl and NMe₂ is dimethylamido.", "surface": "α-cristobalite SiO₂(101) with 4.9 single silanols per nm², carrying the product of O–H* + HfCp(NMe₂)₃ → O–Hf(C₅H₅)(NMe₂)₂* + HNMe₂. Its Hf atom is bonded to one O of the face's own", "molecules": ["HfCp(NMe₂)₃, (cyclopentadienyl)tris(dimethylamido)hafnium", "HNMe₂, dimethylamine"], "series": [{"series": "on α-cristobalite SiO₂(101) with 4.9 single silanols per nm²: first M(C₅H₅)(NMe₂)₃ binds at O–H and loses NMe₂ as HNMe₂; and in this step one grafted NMe₂ takes a hydrogen from another and leaves as HNMe₂", "what_changes": "the central atom M", "here": "Hf"}, {"series": "on α-cristobalite SiO₂(101) with 4.9 single silanols per nm²: first a precursor of Hf binds at O–H and loses NMe₂ as HNMe₂; and in this step one grafted NMe₂ takes a hydrogen from another and leaves as HNMe₂", "what_changes": "the rest of the precursor", "here": "HfCp(NMe₂)₃"}], "method": {"slab": "The slab was cut from the bulk crystal, with two sheets of tetrahedra. Its lowest layers are held at the bulk's places, and their cut bonds are capped with H. Its top was annealed with the learned potential PET-MAD-S 1.6, and r²SCAN+rVV10 then chose among several forms. The cell has r²SCAN+rVV10's own lattice constants. For this record DFT relaxed all but the 40 held atoms of the slab's 140 (HfSi₃₂C₉H₃₂N₂O₆₄), in a periodic cell of 12.86 by 12.86 Å at 99° (1.63 nm²) that is 25 Å high.", "dft": "Plane-wave PAW DFT in our DFT code, with a cutoff of 540 eV (around which the plane waves fade out), the Γ point alone, Gaussian smearing of 0.01 eV and a dipole correction. Each gas is one molecule in a box, at the same cutoff. Structures were converged on r²SCAN+rVV10's own forces, to 0.03 eV/Å unless a doubt says otherwise, by our optimiser, in which a learned potential only chooses the next point. Each energy is then a single point with a search for lower electronic states, magnetic ones included. The values in HSE06-D3(BJ), rev-vdW-DF2, RPBE and ωB97M-V are such single points on r²SCAN+rVV10's structures, and not those methods' own minima or saddles. RPBE has no dispersion term, so can put a state that dispersion binds, as it does a large adsorbed molecule, far too high.", "search": "Paths were searched with the potential PET-MAD (PET-MAD-S 1.6, learned from r²SCAN without spin), with D3(BJ) added. From 4 choices of reacting atoms it relaxed 224 poses with the bonds half made, tried to climb from 32 of them to saddles, and drove the bonds from 20 other starts, and found 52 paths, repeats included. The choices were of these sorts: from a CH₃ bonded to one Hf and one N; from a CH₃ bonded to one N. A second learned potential made 154 further searches for saddles. The path that is given began as the second potential's proposal. 7 of the lowest paths were then tried in DFT. The record gives one that runs downhill from the gas if there is one, and otherwise the lowest, preferring those without side reactions. Each saddle has a negative curvature in DFT, and was followed down on both sides. A lower path, or another reaction altogether, may exist.", "zero_point_terms": "They are harmonic, from the vibrations of 15 atoms at and around the reacting bonds, with all the others held. Each is for r²SCAN+rVV10's own states, and needn't suit a method whose value is between others."}, "known_errors": ["This sort of step hasn't been checked against measurements. Where 17 of our saddles' energies from the gas were set against experiments, mostly for small molecules on silicon and metals, r²SCAN+rVV10 was off by 0.38 eV on average (70% of their mean size), and too low in 16. On the same structures the error was 0.30 eV (55%) in rev-vdW-DF2, 0.28 eV (51%) in RPBE.", "In 97 random steps of this kind, searched with one potential, a second search with twice the tries found a path more than 0.1 eV lower, or one with no barrier, in 16, where barriers averaged 0.9 eV. Three slower ones hadn't ended, and neither search can find a mechanism that wasn't among its routes.", "On our structures, mostly of non-metals, VASP's single points repeated 133 of r²SCAN+rVV10's barriers to 0.008 eV on average (1% of their mean size), and 159 reaction energies to 0.012 eV (1%). A finer k-mesh moved such values by under 0.01 eV on average (under 1%), and by 0.17 eV at most.", "Energies are electronic ones, extrapolated to no smearing, with no zero-point, thermal or entropy terms and no spin–orbit coupling. They hold for this slab and coverage, and the slab's size wasn't varied for this case."], "doubts": ["Some of these results are doubtful; see the notes after them."], "reacting_bonds": {"site_and_mechanism": "from a CH₃ bonded to one N", "bonds_to_form": ["H130–N133", "Hf112–C125"], "bonds_to_break": ["C125–H130"], "bonds_free_to_break_or_stay": ["Hf112–N133"]}, "outcome": "One saddle was found on the path.", "values": [{"quantity": "barrier", "definition": "The energy of the saddle less that of the surface before the step. The path itself starts 0.04 eV above the latter, and no barrier between those two was calculated.", "eV": {"r²SCAN+rVV10": 1.53, "HSE06-D3(BJ)": 1.53, "rev-vdW-DF2": 1.48, "RPBE": 1.49, "ωB97M-V": 1.68}, "agreement": "The slab's 4 methods with dispersion span 0.20 eV, or 13% of r²SCAN+rVV10's value.", "zero_point_term_to_add_eV": {"r²SCAN+rVV10": -0.13}}, {"quantity": "reverse barrier", "definition": "The energy of the saddle less that of the path's end.", "eV": {"r²SCAN+rVV10": 0.79, "HSE06-D3(BJ)": 0.84, "rev-vdW-DF2": 0.75, "RPBE": 0.7, "ωB97M-V": 0.96}, "agreement": "The slab's 4 methods with dispersion span 0.21 eV, or 27% of r²SCAN+rVV10's value.", "zero_point_term_to_add_eV": {"r²SCAN+rVV10": -0.18}}, {"quantity": "reaction energy, with further reactions", "definition": "The energy of the products apart less that of the surface before the step. It's negative where the step releases energy. The surface after was relaxed from this path's end, and may not be in its lowest form. It isn't that of the equation as written, since other bonds have changed too (in the surface after the step, H109–C125 formed, and O105–H109 parted).", "eV": null, "withheld_because": ["The surface after the step isn't the equation's product, since Hf112–C125 parted again as it relaxed."]}, {"quantity": "reaction energy to the lowest product found", "definition": "The same equation's energy, to the lowest product of a separate search over sites and conformers, which a learned potential proposed and DFT relaxed. No path to that product was calculated. This case's series take this value. Its route or site, before it relaxed: from a CH₃ bonded to one N. In it C125 is bonded to H129, H131, N124 and Hf112.", "eV": {"r²SCAN+rVV10": 1.88, "HSE06-D3(BJ)": 1.83, "rev-vdW-DF2": 1.83, "RPBE": 1.27, "ωB97M-V": 1.85}, "agreement": "The slab's 4 methods with dispersion agree on the sign, and span 0.05 eV, or 3% of r²SCAN+rVV10's value. RPBE, without dispersion, has the same sign as r²SCAN+rVV10."}, {"quantity": "reaction energy before anything leaves", "definition": "The energy of the path's end less that of the surface before the step.", "eV": {"r²SCAN+rVV10": 0.74, "HSE06-D3(BJ)": 0.69, "rev-vdW-DF2": 0.73, "RPBE": 0.8, "ωB97M-V": 0.73}, "agreement": "The slab's 4 methods with dispersion agree on the sign, and span 0.05 eV, or 7% of r²SCAN+rVV10's value. RPBE, without dispersion, has the same sign as r²SCAN+rVV10.", "zero_point_term_to_add_eV": {"r²SCAN+rVV10": 0.05}}, {"quantity": "desorption energy of what leaves, with further reactions", "definition": "The energy of the products apart less that of the path's end. It includes the surface's relaxation afterwards, and no barrier to it was searched for. It isn't that of the equation as written, since other bonds have changed too (in the surface after the step, H109–C125 formed, and O105–H109 parted).", "eV": null, "withheld_because": ["The surface after the step isn't the equation's product, since Hf112–C125 parted again as it relaxed."]}], "rate_constants": {"about": "log₁₀ of rates in s⁻¹ over one saddle at one site, by harmonic transition-state theory. Each takes its method's energies, and r²SCAN+rVV10's quantum vibrations of the atoms that the zero-point terms cover, with those under 50 cm⁻¹ raised to that. The spread is that of the methods with dispersion. It isn't the whole error, since tunnelling, other paths, anharmonic motion and the other atoms' entropy are left out. None is given where a barrier is too low for the theory, or from a molecule that the method binds by under 3kT. They haven't been checked against measurements, and aren't rates of growth or etching.", "tables": [{"of": "From the surface before the step over the saddle.", "rates": [{"celsius": 100, "log10_per_second": {"r²SCAN+rVV10": -6.2, "HSE06-D3(BJ)": -6.2, "rev-vdW-DF2": -5.5, "RPBE": -5.7, "ωB97M-V": -8.3}, "spread_in_decades": 2.8}, {"celsius": 200, "log10_per_second": {"r²SCAN+rVV10": -2.2, "HSE06-D3(BJ)": -2.1, "rev-vdW-DF2": -1.6, "RPBE": -1.8, "ωB97M-V": -3.8}, "spread_in_decades": 2.2}, {"celsius": 300, "log10_per_second": {"r²SCAN+rVV10": 0.5, "HSE06-D3(BJ)": 0.5, "rev-vdW-DF2": 0.9, "RPBE": 0.8, "ωB97M-V": -0.9}, "spread_in_decades": 1.8}, {"celsius": 400, "log10_per_second": {"r²SCAN+rVV10": 2.3, "HSE06-D3(BJ)": 2.3, "rev-vdW-DF2": 2.7, "RPBE": 2.6, "ωB97M-V": 1.2}, "spread_in_decades": 1.5}]}]}, "states": {"about": "All of these are r²SCAN+rVV10's, unless a key names another method. An atom's number is its place in the cell, and a bonded neighbour is any atom within about 1.3 times the sum of the covalent radii, which at a saddle can be a mere contact. Energies count from the surface before the step, with any arriving gas far away. An imaginary wavenumber is from DFT's curvature along a direction that the optimiser's model gave, so its size is a lower limit. Stiff vibrations are the harmonic ones above 1300 cm⁻¹, of the atoms around the reacting bonds alone. A slab's gap and edges are those of the whole thin slab at its k-points, surface states and underside included, so they aren't the material's own. Where a molecule has no bound empty level, its LUMO is a state of its box. The dipole is the whole cell's, and is positive where its positive end is on top.", "in_order": [{"state": "the surface before the step", "is": "a minimum", "energy_eV": 0.0, "lengths_Å": {"H130–N133": 4.87, "Hf112–C125": 3.07, "C125–H130": 1.09, "Hf112–N133": 2.01}, "bonded_neighbours_Å": {"Hf112": "O98 1.98, N133 2.01, N124 2.10, C114 2.48, C113 2.48, C117 2.50, C115 2.51, C116 2.52, C134 2.80", "C125": "H130 1.09, H129 1.10, H131 1.10, N124 1.46", "H130": "C125 1.09", "N133": "C132 1.44, C134 1.46, Hf112 2.01"}, "bader_charges_e": {"Hf112": 2.42, "C125": 0.35, "H130": 0.02, "N133": -1.25}, "gap_eV": {"r²SCAN+rVV10": 4.27, "HSE06-D3(BJ)": 5.05}, "band_edges_from_the_vacuum_eV": {"r²SCAN+rVV10": {"highest_filled": -5.33, "lowest_empty": -1.06}, "HSE06-D3(BJ)": {"highest_filled": -5.92, "lowest_empty": -0.87}}, "dipole_e_Å": 0.47}, {"state": "the path's start", "is": "a minimum", "energy_eV": 0.04, "lengths_Å": {"H130–N133": 3.07, "Hf112–C125": 2.99, "C125–H130": 1.09, "Hf112–N133": 2.05}}, {"state": "the saddle", "is": "a saddle", "energy_eV": 1.53, "lengths_Å": {"H130–N133": 1.31, "Hf112–C125": 2.44, "C125–H130": 1.51, "Hf112–N133": 2.17}, "angles_deg": {"C125–H130–N133": 150, "Hf112–N133–H130": 69, "H130–C125–Hf112": 59, "N133–Hf112–C125": 72}, "imaginary_wavenumber_per_cm": 1379, "bonded_neighbours_Å": {"Hf112": "O98 1.97, N124 2.01, N133 2.17, H130 2.10, C125 2.44, C114 2.49, C115 2.49, C113 2.50, C116 2.50, C117 2.50", "C125": "H131 1.10, H129 1.10, N124 1.47, Hf112 2.44", "H130": "N133 1.31, Hf112 2.10", "N133": "H130 1.31, C132 1.45, C134 1.46, Hf112 2.17"}, "bader_charges_e": {"Hf112": 2.4, "C125": -0.06, "H130": 0.34, "N133": -1.23}, "gap_eV": {"r²SCAN+rVV10": 3.63, "HSE06-D3(BJ)": 4.55}, "dipole_e_Å": 0.76}, {"state": "the path's end", "is": "a minimum", "energy_eV": 0.74, "lengths_Å": {"H130–N133": 1.02, "Hf112–C125": 2.28, "C125–H130": 3.15, "Hf112–N133": 2.33}, "bonded_neighbours_Å": {"Hf112": "O98 1.95, N124 2.03, N133 2.33, C125 2.28, C115 2.49, C114 2.50, C116 2.51, C117 2.56, C113 2.56", "C125": "H129 1.10, H131 1.10, N124 1.45, Hf112 2.28", "H130": "N133 1.02", "N133": "H130 1.02, C132 1.48, C134 1.48, Hf112 2.33"}, "bader_charges_e": {"Hf112": 2.35, "C125": -0.12, "H130": 0.4, "N133": -1.13}, "gap_eV": {"r²SCAN+rVV10": 3.67, "HSE06-D3(BJ)": 4.58}, "dipole_e_Å": 0.69}, {"state": "the surface after the step", "is": "a minimum", "lengths_Å": {"Hf112–C125": 3.04}, "stiff_vibrations_per_cm": [1360, 1494, 2983, 3015], "bonded_neighbours_Å": {"Hf112": "O98 1.96, O105 1.97, N124 2.07, C116 2.50, C115 2.50, C117 2.51, C114 2.52, C113 2.53", "C125": "H109 1.09, H131 1.10, H129 1.10, N124 1.47"}, "bader_charges_e": {"Hf112": 2.51, "C125": 0.34}, "gap_eV": {"r²SCAN+rVV10": 4.21, "HSE06-D3(BJ)": 5.18}, "band_edges_from_the_vacuum_eV": {"r²SCAN+rVV10": {"highest_filled": -5.76, "lowest_empty": -1.55}, "HSE06-D3(BJ)": {"highest_filled": -6.35, "lowest_empty": -1.17}}, "dipole_e_Å": 0.5, "other_bonds_since_the_reactants": "O105–Hf112 and H109–C125 formed, and O105–H109 parted"}, {"state": "the leaving gas", "is": "a molecule of C₂H₇N", "lengths_Å": {"H130–N133": 1.01}, "bonded_neighbours_Å": {"H130": "N133 1.01", "N133": "H130 1.01, C132 1.45, C134 1.45"}, "bader_charges_e": {"H130": 0.34, "N133": -1.03}, "homo_lumo_gap_eV": {"r²SCAN+rVV10": 5.15, "HSE06-D3(BJ)": 5.61}}]}, "structures": {"about": "Positions in Å of the reacting groups and the atoms that hold them, with the vacuum along +z. The slab is periodic in its plane, so two bonded atoms may be printed a cell apart. The minima and saddles are r²SCAN+rVV10's.", "the path's start": "Hf112 1.92 11.37 15.73; N124 3.68 12.38 16.17; C125 3.75 13.73 15.58; H129 4.76 13.94 15.21; H130 3.08 13.82 14.73; H131 3.50 14.50 16.31; C132 0.76 13.65 17.46; N133 0.60 12.84 16.26; C134 -0.81 12.63 15.97; H135 0.23 13.20 18.32; H136 1.81 13.74 17.73; H137 0.35 14.65 17.32; H138 -0.94 12.11 15.01; H139 -1.35 13.58 15.89; H140 -1.31 12.04 16.75", "the saddle": "Hf112 1.75 10.98 15.82; N124 3.44 11.94 16.34; C125 2.75 13.19 16.01; H129 3.22 13.72 15.17; H130 1.26 13.00 16.18; H131 2.76 13.87 16.88; C132 0.21 12.55 18.11; N133 0.26 12.31 16.68; C134 -1.04 12.36 16.03; H135 -0.35 11.76 18.63; H136 1.22 12.59 18.52; H137 -0.29 13.51 18.32; H138 -0.93 12.28 14.95; H139 -1.55 13.30 16.25; H140 -1.69 11.53 16.36", "the path's end": "Hf112 1.51 11.37 15.78; N124 3.38 12.03 16.16; C125 2.70 13.30 15.98; H129 3.22 13.96 15.26; H130 -0.31 13.16 15.06; H131 2.60 13.86 16.92; C132 -0.61 13.57 17.01; N133 -0.46 12.61 15.90; C134 -1.73 11.87 15.69; H135 -0.71 13.02 17.94; H136 0.27 14.20 17.05; H137 -1.50 14.19 16.86; H138 -1.63 11.18 14.85; H139 -2.54 12.56 15.48; H140 -1.97 11.30 16.59"}, "notes_on_the_results": {"doubts": ["What leaves is still bonded at the path's end (Hf112–N133), yet its leaving costs little or nothing. The surface's rearrangement afterwards probably hides that cost, so the desorption energy and the largest rise may be far too low.", "By the surface after the step, H109–C125 formed, and O105–H109 parted too. The equation doesn't show that, and the energies include it."]}, "run_times": ["search for the lowest product with the learned potential PET-MAD and D3(BJ), 2 runs (140 to 150 atoms): 571 to 647 s each on 16 vCPUs (AMD EPYC, Intel Xeon).", "first guesses at the step's saddles with the learned potential PET-MAD and D3(BJ), 2 runs (140 to 150 atoms): 417 to 430 s each on 16 vCPUs (Intel Xeon).", "relaxations with a learned potential, and not DFT, 2 runs (130 to 140 atoms): 17 to 47 s each on one shared H100.", "checks of the proposed structures with the learned potential PET-MAD and D3(BJ), 3 runs (140 to 150 atoms): 74 to 233 s each on 8 vCPUs (AMD EPYC, Intel Xeon).", "r²SCAN+rVV10 relaxation in our DFT code, with the learned potential PET-MAD choosing the steps, 12 runs (112 to 140 atoms): 32 to 318 s each on 16 vCPUs (AMD EPYC, Intel Xeon).", "r²SCAN+rVV10 single point in our DFT code, with a search for lower electronic states, 16 runs (112 to 140 atoms): 43 to 280 s each on 16 vCPUs (AMD EPYC, Intel Xeon).", "r²SCAN+rVV10 relaxation of a molecule in our DFT code, with the learned potential PET-MAD choosing the steps (38 atoms): 103 s on 16 vCPUs (AMD EPYC).", "r²SCAN+rVV10 single point of a molecule in our DFT code, with a search for lower electronic states (38 atoms): 48 s on 16 vCPUs (AMD EPYC).", "search for the step's paths with the learned potential PET-MAD and D3(BJ) (140 atoms): 2,017 s on 16 vCPUs (Intel Xeon).", "searches for saddles and their ends with a learned potential, and not DFT, 3 runs (140 atoms): 17 to 80 s each on one shared H100.", "turning groups about their bonds, with no energies: 4 s on 4 vCPUs (AMD EPYC).", "r²SCAN+rVV10 search for saddles and their ends in our DFT code, with the learned potential PET-MAD choosing the steps (140 atoms): 2,827 s on 16 vCPUs (AMD EPYC).", "r²SCAN+rVV10 relaxation of a molecule in our DFT code, with the learned potential PET-MAD choosing the steps, 2 runs (10 atoms): 25 to 37 s each on 8 vCPUs (AMD EPYC).", "r²SCAN+rVV10 single point of a molecule in our DFT code, with a search for lower electronic states, 2 runs (10 atoms): 27 to 37 s each on 8 vCPUs (AMD EPYC).", "rev-vdW-DF2 single point in our DFT code, with a search for lower electronic states, 2 runs (130 to 140 atoms): 55 to 83 s each on 16 vCPUs (AMD EPYC).", "RPBE single point in our DFT code, with a search for lower electronic states, 2 runs (130 to 140 atoms): 47 to 94 s each on 16 vCPUs (Intel Xeon).", "HSE06-D3(BJ) single point in our DFT code, with a search for lower electronic states, 2 runs (130 to 140 atoms): 20 s each on one H200.", "ωB97M-V single point in our DFT code, with a search for lower electronic states, 2 runs (130 to 140 atoms): 25 to 26 s each on one H200.", "rev-vdW-DF2 single point of a molecule in our DFT code, with a search for lower electronic states (10 atoms): 12 s on 8 vCPUs (AMD EPYC).", "RPBE single point of a molecule in our DFT code, with a search for lower electronic states (10 atoms): 9 s on 8 vCPUs (AMD EPYC).", "HSE06-D3(BJ) single point of a molecule in our DFT code, with a search for lower electronic states (10 atoms): 18 s on 8 vCPUs (AMD EPYC).", "ωB97M-V single point of a molecule in our DFT code, with a search for lower electronic states (10 atoms): 59 s on 8 vCPUs (AMD EPYC).", "rev-vdW-DF2 single points on 3 structures in our DFT code, with a search for lower electronic states (140 atoms): 165 s on 16 vCPUs (AMD EPYC).", "RPBE single points on 3 structures in our DFT code, with a search for lower electronic states (140 atoms): 165 s on 16 vCPUs (AMD EPYC).", "HSE06-D3(BJ) single points on 3 structures in our DFT code, with a search for lower electronic states (140 atoms): 50 s on one H200.", "ωB97M-V single points on 3 structures in our DFT code, with a search for lower electronic states (140 atoms): 113 s on one H200.", "r²SCAN+rVV10 force constants by finite differences in our DFT code, 4 runs (130 to 140 atoms): 387 to 1,272 s each on 16 vCPUs (AMD EPYC).", "r²SCAN+rVV10 force constants by finite differences in our DFT code (10 atoms): 160 s on 8 vCPUs (AMD EPYC)."]}